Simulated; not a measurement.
{"formula": "AgAlSnSe4", "space_group": "Imma", "property": "band gap", "method": {"name": "HSE06, without phonons or spin–orbit coupling, but for the values that name the coupling", "program": "dft", "known_error": "In our tests on 80 compounds of Cu or Ag, HSE06 missed the measured gap by 0.35 eV on average, and was usually too narrow."}, "notes": ["HSE06's band edges were sought on its k-mesh, at points where the ground state's bands lie at or near their edges, and where its own levels pointed to a narrower gap. So a place that symmetry doesn't fix is usually taken from those bands, and is only rough.", "The change that spin–orbit coupling makes to the gap is from HSE06 made self-consistent with it.", "Coordinates of k are in the reciprocal axes of the conventional cell."], "values": {"band_gap_eV": 0.62, "gap_type": "indirect", "valence_top_at": "near k = (0.25, 0.2, 0.44)", "conduction_bottom_at": "Γ", "least_direct_gap_eV": 0.75, "least_direct_gap_at": "Γ", "band_gap_with_spin_orbit_eV": 0.61, "gap_type_with_spin_orbit": "indirect, but nearly direct", "least_direct_gap_with_spin_orbit_eV": 0.63}, "measured": ["Measured on AgAlSnSe4 (tetragonal): band gap 1.85 eV."], "structure": {"cell": {"a": 7.698, "b": 7.951, "c": 11.026}, "sites": [["Ag", "4e", 0, 0.25, 0.6412], ["Al", "4c", 0.25, 0.25, 0.25], ["Sn", "4a", 0, 0, 0], ["Se", "8h", 0, 0.032, 0.2444], ["Se", "8i", 0.2415, 0.25, 0.014]], "relaxed_in": "r²SCAN", "starting_structure": "a calculated one from the Alexandria database"}, "ground_state": {"method": "r²SCAN", "program": "dft", "energy_above_hull_meV_per_atom": 33, "band_gap_eV": 0.3, "band_gap_with_spin_orbit_eV": 0.29, "magnetic_order": "none"}, "notes_on_the_results": {"notes": ["The coupling changes the ground state's gap by at most a third, and on average narrows its direct gaps by under a third of the least one, so the bands are taken not to be inverted by it.", "The remaining notes are on the crystal's structure and ground state.", "Another structure of this formula, one from the Materials Project in space group I-4, lies 29 meV per atom below the crystal."]}, "run_times": {"this_property": ["HSE06 single point with band energies, 6 runs (14 atoms): from 15 s (3×3×3 k-mesh, bands at 4 k-points) to 64 s (48 k-points, bands at 5 k-points) on 16 vCPUs, summing to 3.4 min.", "HSE06 single point, 3 runs (14 atoms): from 10 s (16 k-points) to 52 s (48 k-points) on 16 vCPUs (Intel Xeon), summing to 87 s.", "HSE06+SOC single point with band energies, 2 runs (14 atoms, 3×3×3 k-mesh): 2.8 min (bands at 2 k-points) and 3.0 min (bands at 4 k-points) on 32 vCPUs (Intel Xeon).", "Together these used 4.4 vCPU-hours."]}}